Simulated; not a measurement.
{"formula": "La2RhCu3Ge4", "space_group": "P-4m2", "property": "electric field gradients and quadrupole couplings", "method": {"name": "r²SCAN", "program": "dft", "known_error": "In our tests on 74 crystals, 83 quadrupole couplings of various elements lay typically 10% from the measured ones, and within 25% four times in five, though small ones can be far off."}, "notes": ["The gradients are for atoms at rest. Vzz is the tensor's principal value of largest size. A coupling is the size of eQVzz/h, for the isotope's tabulated quadrupole moment Q (Stone, IAEA, INDC(NDS)-0833, 2021). A site's number counts its element's sites in the structure's order."], "caution": "Some of these results are doubtful; see the notes after them.", "values": {"sites": {"La": {"Vzz_1e21_V_per_m2": -2.41, "asymmetry": 0.15, "isotope": "139La", "quadrupole_coupling_size_MHz": 12.0, "highest_NQR_line_MHz": 2.57}, "Rh": {"Vzz_1e21_V_per_m2": -2.94, "asymmetry": 0.0}, "Cu1": {"Vzz_1e21_V_per_m2": 0.9, "asymmetry": 0.0, "Vzz_axis": "along c", "isotope": "63Cu", "quadrupole_coupling_size_MHz": 4.77, "highest_NQR_line_MHz": 2.39}, "Cu2": {"Vzz_1e21_V_per_m2": 0.27, "asymmetry": 0.72, "Vzz_axis": "along c (towards a neighbouring Ge)", "isotope": "63Cu", "quadrupole_coupling_size_MHz": 1.41, "highest_NQR_line_MHz": 0.764}, "Ge1": {"Vzz_1e21_V_per_m2": -12.7, "asymmetry": 0.0, "isotope": "73Ge", "quadrupole_coupling_size_MHz": 60.0, "highest_NQR_line_MHz": 10.0}, "Ge2": {"Vzz_1e21_V_per_m2": -12.5, "asymmetry": 0.0, "isotope": "73Ge", "quadrupole_coupling_size_MHz": 59.3, "highest_NQR_line_MHz": 9.88}, "Ge3": {"Vzz_1e21_V_per_m2": -3.32, "asymmetry": 0.22, "isotope": "73Ge", "quadrupole_coupling_size_MHz": 15.8, "highest_NQR_line_MHz": 2.62}}}, "structure": {"cell": {"a": 4.272, "c": 10.007}, "sites": [["La", "2g", 0, 0.5, 0.251], ["Rh", "1a", 0, 0, 0], ["Cu", "1b", 0.5, 0.5, 0], ["Cu", "2g", 0, 0.5, 0.6261], ["Ge", "1c", 0.5, 0.5, 0.5], ["Ge", "1d", 0, 0, 0.5], ["Ge", "2g", 0, 0.5, 0.8723]], "relaxed_in": "r²SCAN", "starting_structure": "a calculated one from the Alexandria database"}, "ground_state": {"method": "r²SCAN", "program": "dft", "energy_above_hull_meV_per_atom": 66, "magnetic_order": "none"}, "notes_on_the_results": {"notes": ["At Cu2, a coarser mesh of k-points changes the gradient by 6%.", "By Löwdin's projections, Cu1's d orbitals hold 9.68 electrons, and dxy + dx²−y² − (dxz + dyz)/2 − dz² is +0.02, with z along the axis of Vzz; Cu2's d orbitals hold 9.67 electrons, and dxy + dx²−y² − (dxz + dyz)/2 − dz² is 0.00, with z along the axis of Vzz. These counts move charge from anions to cations, so they compare only between sites with like neighbours, and to about 0.03 electron. A positive imbalance makes Vzz more positive, but uneven p orbitals, which aren't counted, often outweigh it.", "At La, Rh, Ge1, Ge2 and Ge3, a coarser mesh of k-points may change the gradient by up to a quarter, or by 0.04 × 10²¹ V/m² where it is small."]}, "run_times": {"this_property": ["r²SCAN single point with electric field gradients (10 atoms, 2,250 k-points): 44 s on 16 vCPUs (AMD EPYC).", "r²SCAN single point with electric field gradients (10 atoms, 1,024 k-points): 80 s on 4 vCPUs (AMD EPYC).", "r²SCAN single point (10 atoms, 486 k-points): 60 s on 4 vCPUs (AMD EPYC).", "Together these used 21 vCPU-minutes."]}}